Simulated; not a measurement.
{"formula": "Pb4Zr3TiO12", "space_group": "P1", "property": "point defect", "of": {"defect": "Tl on Pb's site", "site": ["Pb", "1a", 0.2376, 0.5019, 0.7444]}, "method": {"name": "r²SCAN supercell at one k-point, searched from several starting structures in PBEsol, corrected for its size, and set against HSE06's band edges", "program": "VASP 6.6.1, with our DFT code for the band edges and the permittivity, and pydefect 0.10.1 for the correction", "known_error": "Twenty-four acceptors' levels were 0.26 eV from measured ones on average, and mostly too deep; formation energies were 0.5 eV off for Schottky and Frenkel pairs, nearly all in halides, and a like calculation of neutral oxygen vacancies was 0.8 eV off."}, "notes": ["Spin–orbit coupling is left out, and could move a level in the 6p shell of Tl by half an eV or more, though hardly one in its 6s shell.", "Only the nearest neighbours are listed, so longer bonds may be left out. In such a compound of Pb and Ti, HSE06's gap may be too wide as well as too narrow, and the levels' depths err with it. The edges' error also passes into the formation energies of charged states, and of those with a shallow or localised carrier.", "The remaining notes are on the crystal's structure and ground state.", "In a wide-gap oxide of Ti, V, Nb, Ta, Mo or W, the gap in r²SCAN is typically 0 to 15% below the measured edge of absorption, by our tests.", "With spin–orbit coupling a gap in r²SCAN is usually too narrow, so it needn't be nearer the real one than the gap without."], "caution": "Some of these results are doubtful; see the notes after them.", "structure": {"cell": {"a": 5.81, "b": 5.876, "c": 10.075, "alpha": 73.4, "beta": 90.15, "gamma": 60.12}, "sites": [["Pb", "1a", 0, 0, 0], ["Pb", "1a", 0.2376, 0.5019, 0.7444], ["Pb", "1a", 0.4798, 0.0087, 0.476], ["Pb", "1a", 0.7277, 0.5178, 0.2364], ["Zr", "1a", 0.1369, 0.6946, 0.3721], ["Zr", "1a", 0.6442, 0.6903, 0.8777], ["Zr", "1a", 0.892, 0.1885, 0.6255], ["Ti", "1a", 0.3901, 0.1994, 0.1219], ["O", "1a", 0.0122, 0.8871, 0.5159], ["O", "1a", 0.0321, 0.3847, 0.0228], ["O", "1a", 0.0361, 0.3901, 0.4848], ["O", "1a", 0.2971, 0.8864, 0.7402], ["O", "1a", 0.3059, 0.9024, 0.2602], ["O", "1a", 0.3111, 0.3876, 0.2541], ["O", "1a", 0.5038, 0.9061, 0.0148], ["O", "1a", 0.5144, 0.39, 0.5116], ["O", "1a", 0.5263, 0.3901, -0.0004], ["O", "1a", 0.7748, 0.9036, 0.2382], ["O", "1a", 0.8227, 0.8853, 0.7706], ["O", "1a", 0.82, 0.3858, 0.7708]], "relaxed_in": "r²SCAN", "starting_structure": "a calculated one from the Materials Project"}, "values": {"host_band_gap_eV": 3.97, "stable_charges": [1, -1], "transition_levels": [{"charges": "+1/-1", "above_valence_band_eV": 0.89, "below_conduction_band_eV": 3.08}], "formation_energy_with_fermi_level_at_valence_band_top_eV": {"+1": 0.04, "-1": 1.82}, "formation_energy_with_fermi_level_in_mid_gap_eV": -0.17, "growth_for_these_energies": {"favours_the_defect": "most", "chemical_potentials_from_elements_at_0_K_eV": {"Tl": -0.57, "Pb": -1.4}, "in_equilibrium_with": ["the phases into which the crystal would decompose, in its place", "O₂ gas at 1000 K and 1 bar", "solid PbO from the Materials Project", "solid PbTiO₃ from the Materials Project", "solid Tl₂TiO₃ from the Materials Project"]}}, "ground_state": {"method": "r²SCAN", "program": "our DFT code", "energy_above_hull_meV_per_atom": 35, "magnetic_order": "none"}, "notes_on_the_results": {"notes": ["Charges from +1 to −1 were calculated, in a supercell of 60 atoms whose images lie 10.1 Å apart. There, at one mean-value k-point, away from Γ, VASP relaxed eleven defect structures with PBEsol, and then, with r²SCAN, the best at each charge that the defect held. A relaxation stops, often at its first step in the second functional, once it is predicted to gain under 4 meV more in the first or 8 meV in the second, and that gain is counted. One that runs out of steps may have up to 50 meV left. The size correction (after Kumagai and Oba) uses a static permittivity of 36 to 136 by axis. Of three sites it is on the one that is lowest at a charge of −1, by 0.08 and 0.13 eV in PBEsol. Its other charges were started only there, and on another site its levels may differ. Of the four sites that Pb has, only three were calculated.", "Aligned by the mean electrostatic potential, HSE06's valence-band top lies 0.44 eV below r²SCAN's, and its conduction-band bottom 0.37 eV above r²SCAN's, whose gap is 3.17 eV with the supercell's settings. These values leave out spin–orbit coupling, which narrows the ground state's gap by 0.10 eV. Unless it is said below, a deep level stays put while those edges move, so its depth changes by that edge's shift.", "The level (+1/−1) takes more than one electron at once (negative U), and there the charge 0 lies 0.14 eV higher with its hole self-trapped (and its self-interaction taken out).", "At a charge of −1, it has 12 O at 2.80 to 3.22 Å, where Pb had 9 O at 2.43 to 3.22 Å, and lies 0.3 Å off the site. At a charge of +1, it has 6 O at 2.33 to 2.48 Å, where Pb had 6 O at 2.43 to 2.89 Å.", "These energies put the crystal 35 meV per atom above its competing phases of other formulas, so it is taken as level with them, which narrows the chemical potentials' range or fixes them.", "The following capture's numbers are only for information, and aren't settled, since one of its two states is never stable. At a charge of 0 the defect can capture an electron from the conduction-band bottom, which frees 3.22 eV. The atoms then move, by 4.7 amu^½ Å in mass-weighted distance, and give 0.95 eV to phonons, so the emission peaks at 2.27 eV. Of that relaxation, 0.32 eV is the correction for the cell's size, mostly for the ions' polarisation beyond it. The motion and its forces are only those within the cell. By the forces that set off that motion, the phonons' mean energy is 41 meV, and so the Huang–Rhys factor is 23. That makes the band 0.47 eV wide at half its height in the cold, and 0.57 eV at 300 K. The two states' parabolas cross 1.4 eV up, which is the classical barrier to capture without light. Any error in HSE06's gap passes into these energies. This capture is at the level (0/−1), 0.75 eV above the valence-band top and 3.22 eV below the conduction-band bottom. That isn't among the levels above, since the state at a charge of 0 misses being stable by 0.14 eV where it comes nearest. In that state the hole traps itself. 46% of its orbital is on one Tl, with 14% in all on two O nearby. The Tl's 8 bonds to O, of 2.80 to 3.06 Å, change by between −0.33 and +0.13 Å. The Tl moves 0.30 Å relative to those neighbours.", "With the Fermi level at the valence-band top, the formation energy is 1.07 eV at a charge of 0. By these runs that charge is never stable.", "O₂ is taken as no richer than at 1000 K and 1 bar, and all else is at 0 K. With the Fermi level less than 2.15 eV below the conduction-band bottom its energy is below zero, so it would form until it had pushed the Fermi level back.", "Another form of this crystal is 4 meV per atom lower, so this one may be unstable to a distortion that this supercell can't hold."]}, "run_times": {"this_property": ["Our DFT code, r²SCAN single point (20 atoms, 32 k-points): 38 s on 4 vCPUs (Intel Xeon).", "Our DFT code, HSE06 single point with band energies (20 atoms, 24 k-points, bands at 3 k-points): 2.1 min on 16 vCPUs (AMD EPYC).", "Our DFT code, r²SCAN single point with band energies (20 atoms, 75 k-points, bands at 4 k-points): 14 s on 16 vCPUs (AMD EPYC).", "Our DFT code, r²SCAN DFPT Γ-point phonons, permittivity and Born charges with their ground state (20 atoms, 32 k-points, further k-points of its own for the field's response): 1.8 min on 16 vCPUs (AMD EPYC).", "Our DFT code, r²SCAN DFPT Γ-point phonons with their ground state (20 atoms, 140 k-points): 4.0 min on 16 vCPUs (AMD EPYC).", "pydefect, finite-size charge corrections, 17 runs: 2 to 3 s each on 4 vCPUs (AMD EPYC), summing to 41 s.", "Its runs, timed or not, include those on the perfect crystal, and any on an element, but not those behind its hull of competing phases."]}}